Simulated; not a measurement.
{"formula": "HgZn2Te3", "space_group": "Cc", "property": "point defect", "of": {"defect": "Te vacancy", "site": ["Te", "4a", 0.1372, 0.0925, 0.3911]}, "method": {"name": "r²SCAN+rVV10 supercell at one k-point, searched from several starting structures in PBEsol, corrected for its size, and set against HSE06's band edges", "program": "VASP 6.6.1, with our DFT code for the band edges and the permittivity, and pydefect 0.10.1 for the correction", "known_error": "Seven anion vacancies' levels were 0.6 eV from measured ones on average; formation energies were 0.5 eV off for Schottky and Frenkel pairs, nearly all in halides, and a like calculation of neutral oxygen vacancies was 0.8 eV off."}, "notes": ["Charges from +2 to −2 were calculated, in a supercell of 48 atoms whose images lie 11.6 Å apart. There, at one mean-value k-point, away from Γ, VASP relaxed 17 defect structures with PBEsol, and then, with r²SCAN+rVV10, the best at each charge that the defect held. A relaxation stops, often at its first step in the second functional, once it is predicted to gain under 4 meV more in the first or 8 meV in the second, and that gain is counted. One that runs out of steps may have up to 50 meV left. The size correction (after Kumagai and Oba) uses a static permittivity of 13.3 to 13.6 by axis. Of three sites it is on the one that is lowest at a charge of +2, by 0.15 and 0.21 eV in PBEsol. Its other charges were started only there, and on another site its levels may differ.", "Only the nearest neighbours are listed, so longer bonds may be left out.", "The remaining notes are on the crystal's structure and ground state.", "Without spin–orbit coupling, a narrow gap in r²SCAN+rVV10 of a compound of Sb, Te, Hg or Tl can be too wide as well as too narrow.", "With spin–orbit coupling a gap in r²SCAN+rVV10 is usually too narrow, so it needn't be nearer the real one than the gap without."], "values": {"host_band_gap_eV": 1.44, "stable_charges": [2, 0, -2], "transition_levels": [{"charges": "+2/0", "above_valence_band_eV": 0.34, "below_conduction_band_eV": 1.1}, {"charges": "0/-2", "above_valence_band_eV": 0.85, "below_conduction_band_eV": 0.59}], "formation_energy_with_fermi_level_at_valence_band_top_eV": {"+2": 1.09, "+1": 1.97, "0": 1.77, "-1": 2.81, "-2": 3.47}, "formation_energy_with_fermi_level_in_mid_gap_eV": 1.77, "growth_for_these_energies": {"favours_the_defect": "most", "chemical_potentials_from_elements_at_0_K_eV": {"Te": -0.32}, "in_equilibrium_with": ["elemental Hg", "solid HgTe from the Materials Project"]}, "opposite_growth": {"chemical_potentials_from_elements_at_0_K_eV": {"Te": 0.0}, "in_equilibrium_with": ["elemental Te"], "adds_to_formation_energy_eV": 0.32}, "capture_of_a_carrier": {"charge_before": -1, "captures": "electron", "zero_phonon_line_eV": 0.77, "relaxation_energy_eV": 0.77, "mean_phonon_energy_meV": 8, "huang_rhys_factor": 101.3, "classical_barrier_to_nonradiative_capture_eV": 0.0, "emission_peak_if_radiative_eV": null, "emission_width_at_300_K_eV": null}}, "structure": {"cell": {"a": 7.609, "b": 13.22, "c": 7.603, "beta": 109.23}, "sites": [["Hg", "4a", 0, 0.0868, 0], ["Zn", "4a", 0.0021, 0.2538, 0.5027], ["Zn", "4a", 0.0018, 0.417, 0.0013], ["Te", "4a", 0.1088, 0.418, 0.3689], ["Te", "4a", 0.1344, 0.2604, 0.871], ["Te", "4a", 0.1372, 0.0925, 0.3911]], "relaxed_in": "r²SCAN+rVV10", "starting_structure": "a calculated one from the Alexandria database"}, "ground_state": {"method": "r²SCAN+rVV10", "program": "our DFT code", "energy_above_hull_meV_per_atom": 4, "magnetic_order": "none"}, "notes_on_the_results": {"notes": ["Aligned by the mean electrostatic potential, HSE06's valence-band top lies 0.23 eV below r²SCAN+rVV10's, and its conduction-band bottom 0.24 eV above r²SCAN+rVV10's, whose gap is 0.97 eV with the supercell's settings. These values leave out spin–orbit coupling, which narrows the ground state's gap by 0.26 eV. Unless it is said below, a deep level stays put while those edges move, so its depth changes by that edge's shift.", "The level (+2/0) takes more than one electron at once (negative U), and there the charge +1 lies 0.54 eV higher. The level (0/−2) takes more than one electron at once (negative U), and there the charge −1 lies 0.18 eV higher.", "At a charge of +2, its 2 nearest Zn (at first 2.63 Å away) move about 0.6 Å outwards, and its 2 nearest Hg (at first 2.82 Å away) move about 0.6 Å outwards. At a charge of 0, one Hg atom nearby moves 1.0 Å towards the site, and then has 1 Hg at 2.75 Å and 3 Te at 3.06 to 3.13 Å, while one other Hg atom moves 0.9 Å towards the site. At a charge of −2, one Hg atom nearby moves 2.0 Å towards the site, and then has 1 Zn at 2.59 Å and 1 Hg at 2.99 Å, while one other Hg atom moves 1.6 Å towards the site.", "These energies put the crystal 4 meV per atom above its competing phases of other formulas, which is within the functional's error, so it is taken as level with them, which narrows the chemical potentials' range or fixes them.", "At a charge of −1 the defect can capture an electron from the conduction-band bottom, which frees 0.77 eV. The atoms then move, by 18.9 amu^½ Å in mass-weighted distance, and give 0.77 eV to phonons, so the emission peaks at 0.01 eV. Of that relaxation, 0.09 eV is the correction for the cell's size, mostly for the ions' polarisation beyond it. The motion and its forces are only those within the cell. By the forces that set off that motion, the phonons' mean energy is 8 meV, and so the Huang–Rhys factor is 101. That makes the band 0.18 eV wide at half its height in the cold, and 0.47 eV at 300 K. The two states' parabolas cross 0.00 eV up, which is the classical barrier to capture without light. Any error in HSE06's gap passes into these energies. This capture is at the level (−1/−2), 0.67 eV above the valence-band top and 0.77 eV below the conduction-band bottom. That isn't among the levels above, since the state at a charge of −1 misses being stable by 0.18 eV where it comes nearest. In that state, with one unpaired electron and 41% of the atoms' spin on two Hg, one Hg atom nearby moves 1.9 Å towards the site, and then has 1 Zn at 2.68 Å and 1 Hg at 2.84 Å. Stiff modes rule the phonons' mean energy, so the Huang–Rhys factor is a lower bound. By these energies so much of what the capture frees goes to phonons that it would hardly give light, so its peak and width are only for information. In our tests in GaN, this method's emission peaks were 0.15 to 0.9 eV too low."]}, "run_times": {"this_property": ["Our DFT code, r²SCAN single point, 2 runs (12 atoms): 9 s (3×3×3 k-mesh) and 48 s (5×5×5 k-mesh) on 4 vCPUs.", "Our DFT code, r²SCAN single point with band energies (12 atoms, 4×4×4 k-mesh, bands at 94 k-points): 43 s on 4 vCPUs (Intel Xeon 6975P-C).", "Our DFT code, r²SCAN single point with band energies (12 atoms, 4×4×4 k-mesh, bands at 5 k-points): 3 s on one H100 GPU.", "Our DFT code, HSE06 single point (12 atoms, 36 k-points): 3.5 min on 16 vCPUs (Intel Xeon).", "Our DFT code, r²SCAN single point with band energies (12 atoms, 4×4×4 k-mesh, bands at 4 k-points): 14 s on 4 vCPUs (AMD EPYC 9R45).", "Our DFT code, r²SCAN DFPT Γ-point phonons, permittivity and Born charges with their ground state (12 atoms, 4×4×4 k-mesh, further k-points of its own for the field's response): 18 min on 4 vCPUs (Intel Xeon 6975P-C).", "pydefect, finite-size charge corrections, 23 runs: 2 to 3 s each on 4 vCPUs, summing to 51 s.", "Its runs, timed or not, include those on the perfect crystal, and any on an element, but not those behind its hull of competing phases."]}}